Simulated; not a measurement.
{"formula": "BAs", "crystal": "BAs", "space_group": "F-43m", "property": "how much a point defect lowers the lattice thermal conductivity", "of": {"defect": "C on B's site", "site": "4a (0, 0, 0)", "charge": 0, "unpaired_electrons": 1, "guest's_distance_from_that_site_in_r²SCAN_Å": 0.0, "masses_amu": {"C": 12.0, "B": 10.8}, "1e20_per_cm3_as_percent_of_the_atoms": 0.14}, "series": ["Defects on B's site in BAs, at a charge of 0, as scatterers of heat", "C on B's site in BAs, at each charge, as a scatterer of heat", "C on B's site in different crystals, at a charge of 0, as a scatterer of heat"], "method": {"programs": "VASP 6.6.1 for the forces, phono3py 4.13 for three-phonon scattering and the Boltzmann equation, FourPhonon 1.3 for four-phonon scattering, and our own scripts for the sum over the three lowest branches, isotope scattering (by Tamura's formula), relaxations, force constants and T-matrix", "steps": ["The defect's spin and starting structure were taken from a separate search of ours in VASP, among several structures. By that search's energies in r²SCAN, set against HSE06's band edges, this is its stable charge for Fermi levels from 1.47 to 1.83 eV above the valence-band top, in a gap of 1.83 eV.", "It was relaxed in r²SCAN in supercells of 64 and 216 sites, and from r²SCAN's structure in HSE06 and in PBEsol in 64, each at that method's own lattice constants, with its spin held. Since one k-point can distort a defect in the small supercell, r²SCAN relaxed it there with 4 symmetric ones, and the force that one alone then leaves was taken out of the other two methods' relaxations. Its distances and stretching constants are given for the large supercell in r²SCAN, and for the small one in the other two. ", "In each of those, force constants were calculated for the guest and its first neighbours, and for any far-moved or spin-bearing atoms and their neighbours, by moves of ±0.02 Å, with symmetry used for equivalent atoms. In r²SCAN's small supercell that was done for the nearest 17 atoms, out to about the second neighbours, and every method takes the outer ones' part from there. HSE06 and PBEsol take the change from the small supercell to the large one from r²SCAN. Further out, to about 9 Å, the change in the force constants comes from the defect's strain and the pure crystal's third-order constants.", "Each phonon's rate of scattering is the T-matrix's, which holds to all orders for one defect in an endless crystal (after Mingo and others, 2010). It's averaged over the defect's orientations, multiplied by the concentration, and added to the phonon's other rates. A rate that is given for a frequency is a weighted mean over the phonons within about 12% of it, each scaled to it as the fourth power (or within about 20% and as the square, for the pure crystal's). So near a sharp resonance it can be far from the rate at that very frequency. Mass and bonds interfere, so their separate parts don't add up to the whole. A resonance here is a frequency at which one scattering channel's phase shift rises through an odd multiple of π/2, where that channel scatters as strongly as it can. It may be sharp or very broad, and is counted only if the shift goes on by at least 0.1π before it falls back. The shifts are found with the crystal's spectrum smoothed over about 0.2% of its highest frequency, so a resonance that needs a sharper feature of that spectrum, such as a flat band's edge, isn't counted. In 200 tests on coarser grids of frequencies and wavevectors, 96% gave the same result within 3%. In the others the lowest resonance moved by up to 60%, or was found on only one grid.", "The pure crystal was relaxed in each method, at 0 K and with no thermal expansion. HSE06's was relaxed in r²SCAN with the hybrid's change in the forces and stress added, as found in a supercell of 64 atoms.", "Its harmonic force constants come from moving each atom by ±0.02 Å, in r²SCAN in a supercell of 216 atoms. HSE06's and PBEsol's are those, plus the method's own difference from r²SCAN in 64 atoms. Each supercell has one k-point, away from Γ, and a cutoff of 420 eV. The dipoles' long-range part has VASP's Born charges in PBEsol, and the electronic permittivity in r²SCAN from our DFT code.", "Its third- and fourth-order constants were fitted to the forces in small, randomly shaken supercells, in r²SCAN and in PBEsol. HSE06 has no fit of its own. It takes r²SCAN's, with the third order multiplied by 1.04, the ratio of the two methods' cubic forces in one shaken supercell.", "The conductivity is the lattice's alone, with three-phonon, four-phonon and natural isotope scattering, and is a mean over directions unless one is named. Relaxation times were summed over a mesh of 29,791 wavevectors, except in the three lowest branches, which our own script summed over 6,000 distinct ones that crowd towards Γ. There the three- and four-phonon rates are interpolated, with the three-phonon ones near Γ calculated on meshes two and four times as fine. For longer waves than were calculated, both are taken to fall as the square of the frequency. What the full solution of the Boltzmann equation adds to the relaxation times' result was taken from a mesh of 9,261 wavevectors, and the tunnelling between branches was added."], "known_error": "This method missed our pass mark against measurements at 300 K. For 11 impurities that give few free carriers, r²SCAN's added thermal resistivity is typically off by a factor of 1.6, either way, where the mark was 1.5. The worst three are off by 2.5 to 3, and the conductivity itself typically by 22%. Of 21 pairs of their samples that differ clearly, 15 are in the right order. A twelfth impurity gave no result. The change in the force constants is cut off beyond the nearest atoms, in every method alike. Against r²SCAN's own forces for a frozen sound wave, on ten dopants, that put the bonds' part of the scattering off by about 10% in the middle of the acoustic band, and by a typical factor of 1.5 (2.7 at worst) at the lowest frequencies tested, either way. Against published calculations of 12 defects, r²SCAN's added resistivity is within 40% for nine. For three shallow dopants it's about two to four times smaller than theirs, which we haven't explained."}, "results": {"r²SCAN": {"mean_conductivity_at_300_K_W_per_m_K": {"pure": 1450, "1e17 per cm³": 1430, "1e18 per cm³": 1310, "1e19 per cm³": 759, "1e20 per cm³": 220, "1e21 per cm³": 72.1}, "defects_per_cm3_that_lower_it_by": {"a tenth": 1.1e+18, "half": 1.1e+19}, "with_1e20_defects_per_cm3": {"fall_at_300_K_percent": 85, "added_thermal_resistivity_at_300_K_m_K_per_kW": 3.9, "conductivity_at_300_K_with_part_of_the_scattering_W_per_m_K": {"the change of mass alone": 1440, "the change of the bonds alone": 221}, "other_conductivities_W_per_m_K": {"at 200 K": {"pure": 2620, "with_defects": 289}, "at 400 K": {"pure": 882, "with_defects": 186}, "at 600 K": {"pure": 435, "with_defects": 146}, "with boundaries that limit free paths to 20 nm, at 300 K": {"pure": 24.7, "with_defects": 20.9}, "with boundaries that limit free paths to 100 nm, at 300 K": {"pure": 111, "with_defects": 64.0}, "with boundaries that limit free paths to 1000 nm, at 300 K": {"pure": 617, "with_defects": 144}}, "below_which_half_of_the_heat_is_carried_by_relaxation_times_at_300_K": {"frequency_THz": {"pure": 5.7}, "free_path_nm": {"pure": 870}}, "mean_scattering_rates_of_phonons_at_300_K_per_ns": {"1.5 THz": {"by_their_mass_alone": 5.7e-05, "in_the_pure_crystal": 3.8}, "2 THz": {"by_their_mass_alone": 0.00019, "in_the_pure_crystal": 7.9}, "3 THz": {"by_their_mass_alone": 0.0011, "in_the_pure_crystal": 8.1}, "4 THz": {"by_their_mass_alone": 0.0049, "in_the_pure_crystal": 4.7}, "6 THz": {"by_their_mass_alone": 0.015, "in_the_pure_crystal": 3.8}, "8 THz": {"by_their_mass_alone": 0.0032, "in_the_pure_crystal": 9.2}}}, "lowest_resonance": "none up to 8.8 THz, below which over 90% of the pure crystal's heat is carried", "the_guest's_neighbours": [{"to": "4 As", "distance_Å": 2.08, "stretching_constant_eV_per_Å2": 4.7}], "B's_neighbours_in_the_pure_crystal": [{"to": "4 As", "distance_Å": 2.07, "stretching_constant_eV_per_Å2": 8.2}], "principal_stiffnesses_against_moving_that_atom_alone_eV_per_Å2": {"C": [13.5, 13.5, 13.5], "B in the pure crystal": [16.8, 16.8, 16.8]}}, "HSE06": {"mean_conductivity_at_300_K_W_per_m_K": {"pure": 1620, "1e17 per cm³": 1600, "1e18 per cm³": 1480, "1e19 per cm³": 886, "1e20 per cm³": 260, "1e21 per cm³": 82.6}, "defects_per_cm3_that_lower_it_by": {"a tenth": 1.2e+18, "half": 1.2e+19}, "with_1e20_defects_per_cm3": {"fall_at_300_K_percent": 84, "added_thermal_resistivity_at_300_K_m_K_per_kW": 3.2, "conductivity_at_300_K_with_part_of_the_scattering_W_per_m_K": {"the change of mass alone": 1610, "the change of the bonds alone": 261}, "other_conductivities_W_per_m_K": {"at 200 K": {"pure": 2810, "with_defects": 340}, "at 400 K": {"pure": 1010, "with_defects": 221}, "at 600 K": {"pure": 505, "with_defects": 174}, "with boundaries that limit free paths to 20 nm, at 300 K": {"pure": 25.3, "with_defects": 21.9}, "with boundaries that limit free paths to 100 nm, at 300 K": {"pure": 114, "with_defects": 70.4}, "with boundaries that limit free paths to 1000 nm, at 300 K": {"pure": 657, "with_defects": 169}}, "below_which_half_of_the_heat_is_carried_by_relaxation_times_at_300_K": {"frequency_THz": {"pure": 5.8}, "free_path_nm": {"pure": 960}}, "mean_scattering_rates_of_phonons_at_300_K_per_ns": {"1.5 THz": {"by_their_mass_alone": 5.5e-05, "in_the_pure_crystal": 3.2}, "2 THz": {"by_their_mass_alone": 0.00018, "in_the_pure_crystal": 6.8}, "3 THz": {"by_their_mass_alone": 0.001, "in_the_pure_crystal": 7.6}, "4 THz": {"by_their_mass_alone": 0.0047, "in_the_pure_crystal": 4.7}, "6 THz": {"by_their_mass_alone": 0.016, "in_the_pure_crystal": 3.5}, "8 THz": {"by_their_mass_alone": 0.0037, "in_the_pure_crystal": 8.4}}}, "lowest_resonance": "none up to 8.9 THz, below which over 90% of the pure crystal's heat is carried", "the_guest's_neighbours": [{"to": "4 As", "distance_Å": 2.06, "stretching_constant_eV_per_Å2": 5.4}], "B's_neighbours_in_the_pure_crystal": [{"to": "4 As", "distance_Å": 2.06, "stretching_constant_eV_per_Å2": 8.9}], "principal_stiffnesses_against_moving_that_atom_alone_eV_per_Å2": {"C": [15.2, 15.2, 15.2], "B in the pure crystal": [17.8, 17.8, 17.8]}}, "PBEsol": {"mean_conductivity_at_300_K_W_per_m_K": {"pure": 1250, "1e17 per cm³": 1240, "1e18 per cm³": 1180, "1e19 per cm³": 835, "1e20 per cm³": 285, "1e21 per cm³": 89.4}, "defects_per_cm3_that_lower_it_by": {"a tenth": 2.1e+18, "half": 2.2e+19}, "with_1e20_defects_per_cm3": {"fall_at_300_K_percent": 77, "added_thermal_resistivity_at_300_K_m_K_per_kW": 2.7, "conductivity_at_300_K_with_part_of_the_scattering_W_per_m_K": {"the change of mass alone": 1240, "the change of the bonds alone": 286}, "other_conductivities_W_per_m_K": {"at 200 K": {"pure": 2250, "with_defects": 371}, "at 400 K": {"pure": 770, "with_defects": 239}, "at 600 K": {"pure": 382, "with_defects": 178}, "with boundaries that limit free paths to 20 nm, at 300 K": {"pure": 24.3, "with_defects": 21.7}, "with boundaries that limit free paths to 100 nm, at 300 K": {"pure": 108, "with_defects": 73.0}, "with boundaries that limit free paths to 1000 nm, at 300 K": {"pure": 569, "with_defects": 187}}, "below_which_half_of_the_heat_is_carried_by_relaxation_times_at_300_K": {"frequency_THz": {"pure": 5.4}, "free_path_nm": {"pure": 840}}, "mean_scattering_rates_of_phonons_at_300_K_per_ns": {"1.5 THz": {"by_their_mass_alone": 6.4e-05, "in_the_pure_crystal": 3.5}, "2 THz": {"by_their_mass_alone": 0.00021, "in_the_pure_crystal": 7.3}, "3 THz": {"by_their_mass_alone": 0.0013, "in_the_pure_crystal": 6.9}, "4 THz": {"by_their_mass_alone": 0.0067, "in_the_pure_crystal": 4.9}, "6 THz": {"by_their_mass_alone": 0.013, "in_the_pure_crystal": 4.0}, "8 THz": {"by_their_mass_alone": 0.0025}}}, "lowest_resonance": "none up to 8.4 THz, below which over 90% of the pure crystal's heat is carried", "the_guest's_neighbours": [{"to": "4 As", "distance_Å": 2.07, "stretching_constant_eV_per_Å2": 5.2}], "B's_neighbours_in_the_pure_crystal": [{"to": "4 As", "distance_Å": 2.07, "stretching_constant_eV_per_Å2": 8.4}], "principal_stiffnesses_against_moving_that_atom_alone_eV_per_Å2": {"C": [14.1, 14.1, 14.1], "B in the pure crystal": [16.6, 16.6, 16.6]}}}, "structure": {"host": {"cell_in_Å": {"r²SCAN": {"a": 4.787}, "HSE06": {"a": 4.768}, "PBEsol": {"a": 4.778}}, "sites_in_r²SCAN": [["B", "4a", 0.0, 0.0, 0.0], ["As", "4c", 0.25, 0.25, 0.25]], "starting_structure": "a measured one from the Crystallography Open Database"}, "the_guest's_place_in_r²SCAN_as_fractions_of_the_cell": [0.0, 0.0, 0.0], "nearby_atoms_in_r²SCAN_in_Å_from_the_guest_with_x_along_a_and_y_in_the_plane_of_a_and_b": [["C", 0.0, 0.0, 0.0], ["As", 1.2, 1.2, 1.2], ["As", -1.2, 1.2, -1.2], ["As", 1.2, -1.2, -1.2], ["As", -1.2, -1.2, 1.2], ["B", 2.38, 2.38, -0.01], ["B", -2.38, -2.38, -0.01], ["B", -2.38, -0.01, -2.38], ["B", 0.01, 2.38, -2.38], ["B", 2.38, -0.01, 2.38], ["B", 0.01, -2.38, 2.38], ["B", 2.38, -2.38, 0.01], ["B", -0.01, -2.38, -2.38], ["B", 2.38, 0.01, -2.38], ["B", -2.38, 2.38, 0.01], ["B", -2.38, 0.01, 2.38], ["B", -0.01, 2.38, 2.38]]}, "notes": {"on all the methods": ["These values are for this defect alone, spread at random, with no clusters or precipitates. The higher concentrations may be far more than the crystal can dissolve.", "Scattering by the defect's spin, or by its hopping between equivalent distortions, is left out.", "Spin–orbit coupling is left out.", "In r²SCAN, the added resistivity at 1e20 per cm³ changes by 2.9% without the finest mesh of wavevectors, by relaxation times, and by 1.9% if the second neighbours' own force constants come from the strain alone.", "The pure crystal's own force constants and scattering rates were calculated once beforehand, in 80 core-hours, which the runs below leave out."], "on r²SCAN": ["Its highest filled level lies only 0.34 eV below the lowest empty one of that spin. The force constants are sensitive to that gap, and phonons may also scatter by exciting the electrons, which is left out.", "Left free, it lost some of the symmetry of r²SCAN's structure in the small supercell, but gained only 3 meV by that. The single k-point lacks that symmetry too and is the likely cause, so it was relaxed again with the symmetry held, and that is the structure used."], "on HSE06": ["Force constants that should be equal differ from their mean by up to 0.78 eV/Å², or 4% of a host atom's stiffness, so they are rough."], "on PBEsol": ["Its highest filled level lies only 0.36 eV below the lowest empty one of that spin. The force constants are sensitive to that gap, and phonons may also scatter by exciting the electrons, which is left out."]}, "run_times": ["r²SCAN relaxation in VASP, 3 runs (64 to 216 atoms): 265 to 1,308 s each on 32 vCPUs (AMD EPYC).", "r²SCAN relaxation in VASP (64 atoms): 67 s on 16 vCPUs (Intel Xeon).", "r²SCAN force constants in VASP, 3 runs (64 atoms): 603 to 1,850 s each on 16 vCPUs (AMD EPYC, Intel Xeon).", "the change in the force constants, and the supercell's stability, 14 runs: 1 to 3 s each on 4 vCPUs (AMD EPYC, Intel Xeon).", "r²SCAN force constants in VASP, 2 runs (216 atoms): 1,006 to 1,443 s each on 32 vCPUs (AMD EPYC, Intel Xeon).", "the change in the force constants, matched between the supercells, 3 runs: 2 to 3 s each on 4 vCPUs (AMD EPYC, Intel Xeon).", "the T-matrix, and the Boltzmann equation in phono3py, 3 runs: 261 to 821 s each on 16 vCPUs (AMD EPYC, Intel Xeon).", "the scattering's phase shifts, for any resonances, 3 runs: 75 to 146 s each on 16 vCPUs (Intel Xeon).", "HSE06 relaxation in VASP (64 atoms): 589 s on 16 vCPUs (AMD EPYC).", "HSE06 single point, with the orbitals' phases, in VASP (64 atoms): 303 s on 16 vCPUs (AMD EPYC).", "HSE06 force constants in VASP, 3 runs (64 atoms): 712 to 1,620 s each on 16 vCPUs (AMD EPYC, Intel Xeon).", "PBEsol relaxation in VASP (64 atoms): 91 s on 16 vCPUs (Intel Xeon).", "PBEsol force constants in VASP, 2 runs (64 atoms): 230 to 254 s each on 16 vCPUs (Intel Xeon)."]}